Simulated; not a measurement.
{"series": "dissociative adsorption, as the crystal changes (reaction: AsH₂C(CH₃)₃(g) → AsHC(CH₃)₃* + H*; face: (001)-2×1; cover of the other sites: none; site: the two atoms of one dimer)", "what_changes": "the crystal", "about": "These values are gathered from the members' own records, and the series may have further members that aren't given here. A pair of members is compared in the methods that have both. The methods disagree on it if two put it in opposite orders, each by more than any stated margin, and it's otherwise too close to tell if one is within that margin. Signs are counted likewise. A percentage is null where the mean size is within the margin. Agreement between methods doesn't show that they're right.", "quantities": [{"quantity": "the saddle's energy from the gas, in eV", "methods_and_checks": ["Plane-wave PAW DFT on slabs in the DFT code, with no zero-point terms. A learned potential proposed the structures, r²SCAN+rVV10 converged them, and any other method is a single point on those. This sort of step missed our check against measurements. Against 3 measured activation energies of hydrides' and HCl's sticking on Si(001) and Ge(001), with zero-point terms added and the lowest of our mechanisms for each, r²SCAN+rVV10 was off by 0.33 eV on average (98% of their mean size), and too low in each. On the same structures the error was 0.26 eV (77%) in HSE06-D3(BJ), 0.21 eV (62%) in rev-vdW-DF2, 0.19 eV (57%) in RPBE. An apparent activation energy of sticking is only a rough measure of the saddle's energy from the gas. RPBE has no dispersion term, so can put a state that dispersion binds, as it does a large adsorbed molecule, far too high. The methods' agreement is therefore also counted without it."], "members": [{"member": "Ge, at the two atoms of one dimer (bare Ge and bare Ge)", "r²SCAN+rVV10": -0.6, "HSE06-D3(BJ)": -0.68, "rev-vdW-DF2": -0.32, "RPBE": 0.41}, {"member": "Si, at the two atoms of one dimer (bare Si and bare Si)", "note": "Its own record lists a doubt.", "r²SCAN+rVV10": -0.95, "HSE06-D3(BJ)": -1.11, "rev-vdW-DF2": -0.79, "RPBE": -0.07}], "agreement": {"margin": 0.03, "all methods but RPBE": {"on_each_member's_sign": {"agree": 2, "disagree": 0}, "on_each_pair's_order": {"agree": 1, "disagree": 0}}, "all methods": {"on_each_member's_sign": {"agree": 1, "disagree": 1}, "on_each_pair's_order": {"agree": 1, "disagree": 0}}, "HSE06-D3(BJ) against r²SCAN+rVV10": {"on_each_member's_sign": {"agree": 2, "disagree": 0}, "on_each_pair's_order": {"agree": 1, "disagree": 0}, "mean_difference": -0.12, "mean_absolute_difference_as_percent_of_the_mean_size": 15.5, "mean_absolute_difference_in_changes_between_members_as_percent_of_their_mean_size": 22.9}, "rev-vdW-DF2 against r²SCAN+rVV10": {"on_each_member's_sign": {"agree": 2, "disagree": 0}, "on_each_pair's_order": {"agree": 1, "disagree": 0}, "mean_difference": 0.22, "mean_absolute_difference_as_percent_of_the_mean_size": 28.4, "mean_absolute_difference_in_changes_between_members_as_percent_of_their_mean_size": 34.3}, "RPBE against r²SCAN+rVV10": {"on_each_member's_sign": {"agree": 1, "disagree": 1}, "on_each_pair's_order": {"agree": 1, "disagree": 0}, "mean_difference": 0.945, "mean_absolute_difference_as_percent_of_the_mean_size": 121.9, "mean_absolute_difference_in_changes_between_members_as_percent_of_their_mean_size": 37.1}}}, {"quantity": "the adsorption energy, in eV", "methods_and_checks": ["Plane-wave PAW DFT on slabs in the DFT code, with no zero-point terms. A learned potential proposed the structures, r²SCAN+rVV10 converged them, and any other method is a single point on those. This sort of step missed our check against measurements. Against 3 measured activation energies of hydrides' and HCl's sticking on Si(001) and Ge(001), with zero-point terms added and the lowest of our mechanisms for each, r²SCAN+rVV10 was off by 0.33 eV on average (98% of their mean size), and too low in each. On the same structures the error was 0.26 eV (77%) in HSE06-D3(BJ), 0.21 eV (62%) in rev-vdW-DF2, 0.19 eV (57%) in RPBE. An apparent activation energy of sticking is only a rough measure of the saddle's energy from the gas. RPBE has no dispersion term, so can put a state that dispersion binds, as it does a large adsorbed molecule, far too high. The methods' agreement is therefore also counted without it."], "members": [{"member": "Ge, at the two atoms of one dimer (bare Ge and bare Ge)", "r²SCAN+rVV10": -1.29, "HSE06-D3(BJ)": -1.5, "rev-vdW-DF2": -1.03, "RPBE": -0.27}, {"member": "Si, at the two atoms of one dimer (bare Si and bare Si)", "note": "Its own record lists a doubt.", "r²SCAN+rVV10": -1.6, "HSE06-D3(BJ)": -1.84, "rev-vdW-DF2": -1.4, "RPBE": -0.47}], "agreement": {"margin": 0.03, "all methods but RPBE": {"on_each_member's_sign": {"agree": 2, "disagree": 0}, "on_each_pair's_order": {"agree": 1, "disagree": 0}}, "all methods": {"on_each_member's_sign": {"agree": 2, "disagree": 0}, "on_each_pair's_order": {"agree": 1, "disagree": 0}}, "HSE06-D3(BJ) against r²SCAN+rVV10": {"on_each_member's_sign": {"agree": 2, "disagree": 0}, "on_each_pair's_order": {"agree": 1, "disagree": 0}, "mean_difference": -0.225, "mean_absolute_difference_as_percent_of_the_mean_size": 15.6, "mean_absolute_difference_in_changes_between_members_as_percent_of_their_mean_size": 9.7}, "rev-vdW-DF2 against r²SCAN+rVV10": {"on_each_member's_sign": {"agree": 2, "disagree": 0}, "on_each_pair's_order": {"agree": 1, "disagree": 0}, "mean_difference": 0.23, "mean_absolute_difference_as_percent_of_the_mean_size": 15.9, "mean_absolute_difference_in_changes_between_members_as_percent_of_their_mean_size": 19.4}, "RPBE against r²SCAN+rVV10": {"on_each_member's_sign": {"agree": 2, "disagree": 0}, "on_each_pair's_order": {"agree": 1, "disagree": 0}, "mean_difference": 1.08, "mean_absolute_difference_as_percent_of_the_mean_size": 74.4, "mean_absolute_difference_in_changes_between_members_as_percent_of_their_mean_size": 35.5}}}, {"quantity": "the reaction energy, in eV", "methods_and_checks": ["Plane-wave PAW DFT on slabs in the DFT code, with no zero-point terms. A learned potential proposed the structures, r²SCAN+rVV10 converged them, and any other method is a single point on those. This sort of step missed our check against measurements. Against 3 measured activation energies of hydrides' and HCl's sticking on Si(001) and Ge(001), with zero-point terms added and the lowest of our mechanisms for each, r²SCAN+rVV10 was off by 0.33 eV on average (98% of their mean size), and too low in each. On the same structures the error was 0.26 eV (77%) in HSE06-D3(BJ), 0.21 eV (62%) in rev-vdW-DF2, 0.19 eV (57%) in RPBE. An apparent activation energy of sticking is only a rough measure of the saddle's energy from the gas. RPBE has no dispersion term, so can put a state that dispersion binds, as it does a large adsorbed molecule, far too high. The methods' agreement is therefore also counted without it."], "members": [{"member": "Ge, at the two atoms of one dimer (bare Ge and bare Ge)", "r²SCAN+rVV10": -2.03, "HSE06-D3(BJ)": -2.14, "rev-vdW-DF2": -1.61, "RPBE": -0.71}, {"member": "Si, at the two atoms of one dimer (bare Si and bare Si)", "note": "Its own record lists a doubt.", "r²SCAN+rVV10": -2.76, "HSE06-D3(BJ)": -2.88, "rev-vdW-DF2": -2.51, "RPBE": -1.58}], "agreement": {"margin": 0.03, "all methods but RPBE": {"on_each_member's_sign": {"agree": 2, "disagree": 0}, "on_each_pair's_order": {"agree": 1, "disagree": 0}}, "all methods": {"on_each_member's_sign": {"agree": 2, "disagree": 0}, "on_each_pair's_order": {"agree": 1, "disagree": 0}}, "HSE06-D3(BJ) against r²SCAN+rVV10": {"on_each_member's_sign": {"agree": 2, "disagree": 0}, "on_each_pair's_order": {"agree": 1, "disagree": 0}, "mean_difference": -0.115, "mean_absolute_difference_as_percent_of_the_mean_size": 4.8, "mean_absolute_difference_in_changes_between_members_as_percent_of_their_mean_size": 1.4}, "rev-vdW-DF2 against r²SCAN+rVV10": {"on_each_member's_sign": {"agree": 2, "disagree": 0}, "on_each_pair's_order": {"agree": 1, "disagree": 0}, "mean_difference": 0.335, "mean_absolute_difference_as_percent_of_the_mean_size": 14.0, "mean_absolute_difference_in_changes_between_members_as_percent_of_their_mean_size": 23.3}, "RPBE against r²SCAN+rVV10": {"on_each_member's_sign": {"agree": 2, "disagree": 0}, "on_each_pair's_order": {"agree": 1, "disagree": 0}, "mean_difference": 1.25, "mean_absolute_difference_as_percent_of_the_mean_size": 52.2, "mean_absolute_difference_in_changes_between_members_as_percent_of_their_mean_size": 19.2}}}]}